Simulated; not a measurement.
{"formula": "YAg2GaS4", "space_group": "P1", "property": "point defect", "of": {"defect": "Ga vacancy", "site": ["Ga", "1a", 0.4332, 0.5495, 0.5205]}, "method": {"name": "HSE06 supercell at one k-point, with the atoms held where r²SCAN left them after a search in PBEsol, and corrected for its size", "program": "VASP 6.6.1, with our DFT code for the band gap and the permittivities, and pydefect 0.10.1 for the correction", "known_error": "This sort of defect wasn't checked systematically, but donors' levels deeper than 0.1 eV were 0.3 eV from measured ones on average, and anion vacancies' 0.5 eV; it binds localised holes less deeply than our study in r²SCAN, by up to 2 eV in the widest gaps."}, "notes": ["Only the nearest neighbours are listed, so longer bonds may be left out.", "The remaining notes are on the crystal's structure and ground state.", "r²SCAN puts Cu's and Ag's filled d levels too high, so such a compound's gap is typically 0.6 to 1.1 eV too narrow, and can close."], "caution": "Some of these results are doubtful; see the notes after them.", "structure": {"cell": {"a": 7.535, "b": 7.786, "c": 7.801, "alpha": 103.25, "beta": 109.99, "gamma": 112.96}, "sites": [["Ag", "1a", 0, 0, 0], ["Ag", "1a", 0.2212, 0.9388, 0.4368], ["Ag", "1a", 0.4782, 0.1818, 0.1636], ["Ag", "1a", 0.7244, 0.4127, 0.9578], ["Y", "1a", 0.3793, 0.5927, 0.9736], ["Y", "1a", 0.8565, 0.0787, 0.4417], ["Ga", "1a", 0.4332, 0.5495, 0.5205], ["Ga", "1a", 0.9695, 0.5799, 0.5732], ["S", "1a", 0.2873, 0.372, 0.1832], ["S", "1a", 0.3479, 0.3088, 0.6533], ["S", "1a", 0.3521, 0.7784, 0.6914], ["S", "1a", 0.4241, 0.8868, 0.2559], ["S", "1a", 0.812, 0.7776, 0.6268], ["S", "1a", 0.8255, 0.7899, 0.1558], ["S", "1a", 0.8793, 0.3556, 0.2738], ["S", "1a", 0.929, 0.3911, 0.7578]], "relaxed_in": "r²SCAN", "starting_structure": "a calculated one from the Alexandria database"}, "values": {"host_band_gap_eV": 1.76, "stable_charges": null, "transition_levels": [{"charges": "+1/-1", "above_valence_band_eV": null, "below_conduction_band_eV": null}, {"charges": "-1/-3", "above_valence_band_eV": 0.99, "below_conduction_band_eV": 0.77}]}, "ground_state": {"method": "r²SCAN", "program": "our DFT code", "energy_above_hull_meV_per_atom": 92, "magnetic_order": "none"}, "notes_on_the_results": {"notes": ["Charges from +1 to −3 were calculated, in a supercell of 64 atoms whose images lie 12.2 Å apart. There, at one mean-value k-point, away from Γ, VASP relaxed 32 defect structures with PBEsol, and then, with r²SCAN, the best at each charge that the defect held. A relaxation stops, often at its first step in the second functional, once it is predicted to gain under 4 meV more in the first or 8 meV in the second, and that gain is counted. One that runs out of steps may have up to 50 meV left. The size correction (after Kumagai and Oba) uses a static permittivity of 10.6 to 13.5 by axis. Of two sites it is on the one that is lowest at a charge of −3, by 0.72 eV in PBEsol. Its other charges were started only there, and on another site its levels may differ.", "VASP then ran HSE06 on five of the defect's structures and on the perfect cell, with the atoms held. Those are the states that were stable in r²SCAN or might become so, and the hybrid hasn't tested any other charge. The valence-band top is the perfect cell's highest level, moved by r²SCAN's step from its k-point to the true top, and the gap of 1.8 eV is HSE06's by our DFT code.", "As the Fermi level rises through the gap, the defect's charge seems to go from +1 to −1, then −3. (+1/−1) isn't settled: at a charge of 0, its hole might trap itself in so polar a crystal, and no distortion that would trap it was calculated. Whatever that state's energy, the charges +1 and −1 cross 0.29 eV above the valence-band top and 1.46 eV below the conduction-band bottom, so the acceptor level is at least that deep. The charge of +1 may not be stable at all, since the state at a charge of 0 may lie lower. (−1/−3) lies 0.99 eV above the valence-band top and 0.77 eV below the conduction-band bottom. It takes more than one electron at once (negative U), and there the charge −2 lies 0.12 eV higher.", "Counting from the valence-band top, the study from r²SCAN's energies, in the same gap, has (+1/−1) unsettled at 0.23 eV; (−1/−2) at 0.80 eV; (−2/−3) at 0.98 eV. That study's energy at a charge of −2 isn't plain r²SCAN's, whose self-interaction tends to spread a carrier. The trapped hole's energy is taken from its orbital, as calculated in the same structure without that carrier.", "At a charge of −3, its 4 nearest S (at first 2.28 to 2.40 Å away) move by 0.1 to 0.7 Å outwards. At a charge of −1, one S atom nearby moves 2.8 Å, into the empty site, and then has 1 S at 2.10 Å and 1 Ag at 2.45 Å. At a charge of +1, one S atom nearby moves 2.5 Å, into the empty site, and then has 2 S at 2.07 to 2.10 Å.", "With self-interaction taken out, the study in r²SCAN traps a hole 0.98 eV from the valence-band top, at a charge of −2. Methods can differ by half an eV or more on such a carrier, even on one structure.", "At a charge of −1 and −3 at least one starting structure didn't settle, or rearranged the whole cell, and is left out. At a charge of −1 or above, the vacancy's holes can bond the anions around it in many ways. So further starting structures brought those anions together, or moved one towards the empty site. The most promising new structures, if any, were also relaxed in r²SCAN, and count where it finds them clearly lower. A still lower one isn't ruled out.", "These further numbers aren't settled. By HSE06's own states, at +1, 0, −1, −2 and −3, (0/−1) lies 0.65 eV inside the valence band."]}, "run_times": {"this_property": ["Our DFT code, r²SCAN single point (16 atoms, 3×3×3 k-mesh): 25 s on 4 vCPUs (Intel Xeon).", "Our DFT code, HSE06 single point (16 atoms, 48 k-points): 3.5 min on 32 vCPUs (Intel Xeon).", "Our DFT code, r²SCAN single point with band energies (16 atoms, 4×4×4 k-mesh, bands at 4 k-points): 21 s on 16 vCPUs (Intel Xeon).", "Our DFT code, r²SCAN DFPT Γ-point phonons, permittivity and Born charges with their ground state (16 atoms, 4×4×4 k-mesh, further k-points of its own for the field's response): 5.7 min on 16 vCPUs (Intel Xeon).", "pydefect, finite-size charge corrections, 42 runs: 1 to 3 s each on 4 vCPUs (AMD EPYC), summing to 91 s.", "Its runs, timed or not, include those on the perfect crystal, and the semilocal search for the defect's structures."]}}